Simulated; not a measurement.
{"material": "amorphous SiO₂/largely crystalline HfO₂ with an oxide layer of 75% Ag and 25% B", "family": "dipole layers between amorphous silica and largely crystalline hafnia", "design": {"dopant": "B", "codopant": "Ag", "share": 75}, "added_cations_1e14_per_cm2": {"Ag": 5.44, "B": 1.81}, "method": "Learned potentials made this structure. NEP89 quenched the two films, and PET-MAD relaxed them, and then, with every mass set to 25 u, melted the middle of the stack at 5000 K, held it at 3200 K for 4.5 ps, cooled it to 1400 K in 9 ps and then to 100 K, and relaxed it. r²SCAN at 500 eV (PAW, Γ point, dipole correction) then relaxed it for up to 12 steps, towards 0.12 eV/Å. Atoms tagged 0 stayed where the potentials put them, and those tagged 2 moved as one body. The undoped stacks' and crystalline oxides' values were calculated beforehand in the DFT code, with the same PAW files. A threshold shift is the vacuum step of a blank, which is the same stack with a layer of HfO₂, less this stack's.", "check_against_measurements": "This method missed its check: for six elements, differences between mean shifts were 0.32 V off, where 0.25 was allowed and predicting no change gives 0.44. That supports a large change's direction, and not its size. The other quantities are unchecked. No measured shift was compared for Ag. No measured shift was compared for B.", "limits": "There is no silicon channel, gate metal or fixed charge, and the layer was put at the interface by hand. The potentials have no explicit long-range electrostatics. PET-MAD's energies favour large dipoles more than r²SCAN's do, so it probably exaggerates differences between layers. The slab's free faces can set its gap. The melt's height is fixed by an assumed volume for each oxide, which the added thickness mostly repeats.", "note": "This is one small glass. Its step scatters from glass to glass by 0.6 to 1.2 V, depending on the layer, so only the mean of many is a prediction. A state's shares are as the DFT code divides it among the atoms, and another division would give other shares.", "zero_of_the_shifts": "The blank only adds HfO₂ to HfO₂, which should shift nothing, yet its vacuum step lies 0.26 ± 0.05 V from that of the stack with no layer, for an unknown cause. So the zero of these shifts is unsure by about that much, and those from the blank were mostly more negative than the measured ones.", "threshold_shift_of_all_cells_V": {"mean": -0.777, "standard_error": 0.094, "cells": 124, "mean_from_the_stack_with_no_layer": -0.51}, "r2SCAN": {"vacuum_step_hafnia_less_silica_eV": -2.086, "slab_gap_eV": 2.14, "highest_filled_state_shares": {"Si": 0.02, "O": 0.46, "Hf": 0.01, "Ag": 0.52, "B": 0.0}, "lowest_empty_state_shares": {"Si": 0.03, "O": 0.4, "Hf": 0.04, "Ag": 0.53, "B": 0.0}, "threshold_shift_V": 0.481, "largest_force_left_eV_per_angstrom": 0.117, "dopants": {"Ag": {"effective_coordination_number": 2.61, "oxygen_bond_angstrom": 2.247, "share_of_its_oxygens_on_Si": 0.7, "share_of_its_oxygens_on_Hf": 0.7}, "B": {"effective_coordination_number": 2.99, "oxygen_bond_angstrom": 1.378, "share_of_its_oxygens_on_Si": 0.17, "share_of_its_oxygens_on_Hf": 0.83}}, "Si_O_Si_bridges": 41, "oxygens_on_one_Si": 14, "O_O_bonds": 0}, "structure_from_the_learned_potentials": {"cell_angstrom": [10.5, 10.5, 29.0], "elements": "Si Si O O Si O O Si O Si Si Si O O O O Si Si O O O O Si O O O O O Si O Si O O O O O Si O Si O Si O O O O O O O O O Si O Si Si Si Si O Si O O O O O Si Si O O O O O O Si O Hf O Hf O O O O O O O O O Hf O Hf Hf O O O O O O Hf Hf O Hf Hf O O O O O O Hf Hf O Hf Hf Hf O O Hf O Hf O O Hf O Hf O O Hf Hf O Hf O O O O O O Hf O O O O Hf O Hf O O Ag O O O O Ag Ag O O B B Ag Ag Ag", "tags": "01100001000110100010110101011010010101101011100000010111000111101101010122212111112121121221121211112112222111212221222222221211222111221122111111111111111111", "positions_angstrom": [[4.136, 7.156, 6.559], [6.585, 9.86, 17.909], [7.762, 2.118, 11.22], [8.192, 3.64, 8.877], [0.783, 10.255, 6.211], [3.46, 0.611, 9.243], [5.888, 6.121, 8.777], [3.988, 6.479, 13.637], [10.328, 5.417, 8.155], [1.398, 2.364, 6.704], [1.23, 7.497, 6.13], [8.204, 4.437, 16.001], [7.388, 8.488, 18.217], [1.045, 3.868, 6.28], [1.037, 0.626, 10.286], [9.166, 0.664, 9.076], [3.33, 0.616, 7.635], [4.938, 7.411, 9.174], [4.055, 2.707, 13.488], [4.761, 0.127, 7.096], [3.592, 0.211, 14.437], [8.62, 5.059, 14.521], [5.347, 4.935, 7.755], [2.964, 0.792, 12.001], [4.253, 4.158, 8.664], [7.326, 0.308, 19.084], [7.31, 9.97, 7.312], [1.502, 6.768, 10.089], [2.829, 6.597, 10.956], [4.71, 5.647, 6.439], [8.582, 3.355, 10.451], [0.608, 2.029, 8.085], [0.932, 1.259, 5.575], [7.817, 0.706, 13.738], [3.703, 7.352, 8.117], [3.177, 5.052, 10.905], [5.804, 9.42, 7.38], [5.091, 3.4, 11.143], [7.798, 2.099, 12.855], [8.168, 1.87, 6.93], [10.471, 1.52, 9.467], [9.794, 10.191, 6.807], [6.565, 3.064, 13.317], [2.648, 2.733, 10.267], [2.99, 6.03, 14.825], [0.265, 6.257, 5.686], [1.03, 7.616, 7.759], [5.348, 8.243, 6.312], [2.071, 10.156, 7.229], [5.714, 8.797, 8.884], [7.937, 3.423, 7.303], [10.105, 2.804, 10.373], [8.584, 0.428, 7.554], [2.558, 1.143, 10.474], [3.835, 3.813, 10.18], [9.275, 4.434, 13.089], [6.418, 3.913, 7.127], [10.377, 4.962, 6.593], [2.784, 7.264, 5.702], [4.201, 7.419, 10.596], [0.207, 5.109, 12.993], [8.545, 4.569, 11.584], [4.897, 5.191, 13.145], [0.256, 6.779, 8.924], [3.073, 1.427, 13.506], [9.231, 4.753, 17.279], [2.973, 2.084, 7.006], [9.552, 7.419, 9.723], [0.846, 8.879, 5.359], [9.201, 2.809, 13.328], [8.918, 4.305, 6.348], [5.154, 3.642, 12.76], [3.51, 0.308, 23.576], [10.129, 7.306, 22.113], [5.996, 2.056, 21.813], [8.921, 5.328, 19.381], [5.993, 5.555, 21.82], [5.118, 7.592, 19.962], [10.399, 0.078, 15.601], [4.793, 5.917, 18.401], [2.447, 7.392, 19.44], [10.18, 9.142, 18.056], [0.744, 9.054, 21.821], [6.721, 4.888, 16.526], [0.742, 5.557, 21.826], [0.876, 7.485, 18.068], [8.119, 2.839, 15.857], [2.216, 2.057, 23.205], [8.646, 0.987, 15.802], [8.758, 3.805, 23.582], [8.719, 2.061, 21.617], [4.999, 9.551, 17.836], [9.845, 0.301, 20.052], [3.472, 2.063, 21.621], [6.946, 6.031, 19.242], [10.129, 3.806, 22.11], [3.529, 2.03, 19.488], [0.501, 6.585, 16.368], [0.964, 4.179, 17.486], [8.711, 1.92, 19.469], [5.994, 9.055, 21.818], [9.597, 1.437, 17.686], [2.16, 9.024, 17.465], [3.47, 9.054, 21.624], [3.507, 3.805, 23.579], [8.716, 5.555, 21.625], [2.215, 5.555, 23.21], [3.535, 9.228, 19.211], [2.575, 5.234, 17.465], [8.777, 9.121, 19.52], [2.215, 9.054, 23.208], [0.878, 0.209, 17.387], [8.758, 0.308, 23.572], [8.756, 7.306, 23.583], [7.464, 9.054, 23.206], [9.634, 7.3, 19.847], [10.132, 0.306, 22.104], [6.317, 3.804, 23.631], [3.467, 5.555, 21.623], [7.466, 2.057, 23.202], [3.506, 7.305, 23.578], [4.882, 0.306, 22.107], [6.319, 0.308, 23.631], [1.067, 3.804, 23.637], [2.954, 5.363, 19.419], [7.464, 5.554, 23.208], [7.448, 3.461, 19.065], [1.043, 6.153, 14.503], [1.069, 0.307, 23.631], [1.066, 7.308, 23.641], [6.316, 7.306, 23.634], [0.335, 7.882, 13.747], [4.561, 0.325, 20.052], [2.061, 3.442, 19.183], [4.878, 3.805, 22.106], [8.718, 9.052, 21.623], [4.564, 3.906, 19.961], [2.269, 0.516, 18.946], [0.744, 2.058, 21.818], [4.879, 7.304, 22.107], [4.742, 2.445, 17.872], [5.814, 4.088, 18.213], [1.555, 2.149, 16.583], [9.82, 3.619, 19.962], [9.34, 9.487, 13.559], [2.764, 6.917, 12.559], [1.697, 2.058, 14.141], [4.948, 7.687, 14.051], [0.543, 5.584, 18.928], [4.306, 1.043, 16.296], [10.126, 7.662, 11.71], [7.076, 10.484, 16.474], [0.952, 4.012, 15.381], [5.702, 6.611, 19.224], [1.418, 2.716, 15.305], [1.974, 9.225, 14.256], [5.778, 6.794, 15.862], [5.836, 9.708, 14.236]]}, "structure_after_r2SCAN": {"cell_angstrom": [10.5, 10.5, 29.0], "elements": "Si Si O O Si O O Si O Si Si Si O O O O Si Si O O O O Si O O O O O Si O Si O O O O O Si O Si O Si O O O O O O O O O Si O Si Si Si Si O Si O O O O O Si Si O O O O O O Si O Hf O Hf O O O O O O O O O Hf O Hf Hf O O O O O O Hf Hf O Hf Hf O O O O O O Hf Hf O Hf Hf Hf O O Hf O Hf O O Hf O Hf O O Hf Hf O Hf O O O O O O Hf O O O O Hf O Hf O O Ag O O O O Ag Ag O O B B Ag Ag Ag", "tags": "01100001000110100010110101011010010101101011100000010111000111101101010122212111112121121221121211112112222111212221222222221211222111221122111111111111111111", "positions_angstrom": [[4.136, 7.156, 6.559], [6.15, 9.765, 17.655], [7.658, 2.08, 11.109], [8.192, 3.64, 8.877], [0.783, 10.255, 6.211], [3.46, 0.611, 9.243], [5.888, 6.121, 8.777], [3.936, 6.409, 13.662], [10.328, 5.417, 8.155], [1.398, 2.364, 6.704], [1.23, 7.497, 6.13], [7.801, 4.359, 15.816], [6.948, 8.366, 17.908], [1.045, 3.868, 6.28], [1.009, 0.605, 10.264], [9.166, 0.664, 9.076], [3.33, 0.616, 7.635], [4.938, 7.411, 9.174], [3.866, 2.76, 13.484], [4.761, 0.127, 7.096], [3.546, 0.164, 14.282], [8.303, 4.993, 14.387], [5.347, 4.935, 7.755], [2.958, 0.824, 11.924], [4.253, 4.158, 8.664], [6.885, 0.168, 18.86], [7.31, 9.97, 7.312], [1.494, 6.787, 10.085], [2.818, 6.592, 10.951], [4.71, 5.647, 6.439], [8.53, 3.32, 10.426], [0.608, 2.029, 8.085], [0.932, 1.259, 5.575], [7.596, 0.636, 13.558], [3.703, 7.352, 8.117], [3.112, 5.039, 10.876], [5.804, 9.42, 7.38], [4.956, 3.325, 11.121], [7.636, 2.051, 12.734], [8.168, 1.87, 6.93], [10.457, 1.528, 9.464], [9.794, 10.191, 6.807], [6.41, 2.985, 13.234], [2.538, 2.745, 10.164], [2.912, 5.895, 14.8], [0.265, 6.257, 5.686], [1.03, 7.616, 7.759], [5.348, 8.243, 6.312], [2.071, 10.156, 7.229], [5.714, 8.797, 8.884], [7.937, 3.423, 7.303], [10.062, 2.782, 10.4], [8.584, 0.428, 7.554], [2.515, 1.158, 10.42], [3.75, 3.799, 10.139], [9.086, 4.388, 13.039], [6.418, 3.913, 7.127], [10.377, 4.962, 6.593], [2.784, 7.264, 5.702], [4.198, 7.403, 10.595], [0.015, 5.076, 12.958], [8.396, 4.532, 11.532], [4.856, 5.169, 13.099], [0.256, 6.779, 8.924], [2.972, 1.416, 13.433], [8.825, 4.674, 17.098], [2.973, 2.084, 7.006], [9.537, 7.418, 9.701], [0.846, 8.879, 5.359], [9.027, 2.75, 13.268], [8.918, 4.305, 6.348], [5.014, 3.611, 12.725], [3.045, 0.186, 23.344], [9.664, 7.184, 21.881], [5.531, 1.934, 21.58], [8.484, 5.205, 19.15], [5.528, 5.434, 21.588], [4.697, 7.497, 19.742], [10.023, 0.014, 15.411], [4.34, 5.83, 18.186], [2.022, 7.268, 19.213], [9.724, 9.035, 17.83], [0.279, 8.932, 21.588], [6.318, 4.826, 16.299], [0.277, 5.435, 21.594], [0.426, 7.375, 17.89], [7.722, 2.758, 15.702], [1.752, 1.935, 22.972], [8.265, 0.918, 15.611], [8.293, 3.683, 23.349], [8.254, 1.94, 21.385], [4.57, 9.426, 17.602], [9.374, 0.174, 19.826], [3.007, 1.941, 21.388], [6.501, 5.923, 19.011], [9.664, 3.684, 21.878], [3.103, 1.914, 19.263], [0.189, 6.454, 16.198], [0.532, 3.992, 17.329], [8.255, 1.818, 19.246], [5.529, 8.933, 21.585], [9.213, 1.367, 17.503], [1.723, 8.904, 17.268], [3.005, 8.932, 21.392], [3.042, 3.684, 23.347], [8.251, 5.433, 21.392], [1.75, 5.433, 22.977], [3.101, 9.108, 18.974], [2.185, 4.97, 17.276], [8.322, 9.006, 19.273], [1.75, 8.932, 22.976], [0.471, 0.09, 17.196], [8.293, 0.187, 23.339], [8.292, 7.184, 23.351], [6.999, 8.932, 22.973], [9.186, 7.186, 19.605], [9.667, 0.184, 21.872], [5.852, 3.683, 23.398], [3.002, 5.433, 21.391], [7.001, 1.935, 22.969], [3.042, 7.183, 23.346], [4.417, 0.185, 21.874], [5.854, 0.186, 23.398], [0.602, 3.682, 23.404], [2.496, 5.226, 19.207], [6.999, 5.433, 22.976], [7.012, 3.368, 18.825], [0.965, 6.054, 14.424], [0.604, 0.185, 23.399], [0.602, 7.186, 23.408], [5.851, 7.184, 23.401], [0.365, 7.813, 13.708], [4.132, 0.203, 19.823], [1.596, 3.287, 19.048], [4.414, 3.684, 21.873], [8.253, 8.93, 21.39], [4.121, 3.803, 19.739], [1.844, 0.386, 18.759], [0.279, 1.936, 21.585], [4.414, 7.182, 21.875], [4.352, 2.361, 17.692], [5.387, 4.037, 17.958], [1.206, 1.989, 16.45], [9.379, 3.498, 19.732], [9.304, 9.448, 13.417], [2.744, 6.877, 12.556], [1.534, 1.922, 14.035], [4.859, 7.627, 14.113], [0.148, 5.464, 18.738], [4.095, 1.041, 16.107], [10.13, 7.626, 11.682], [6.675, 10.429, 16.262], [0.665, 3.857, 15.235], [5.254, 6.506, 19.001], [1.156, 2.572, 15.173], [1.998, 9.139, 14.116], [5.75, 7.166, 16.085], [5.765, 9.593, 13.768]]}, "run_times": ["melt and quench of 2 cells with the learned potential PET-MAD, 64 runs (158 atoms): 3,214 to 6,331 s each on 4 vCPUs (AMD EPYC, Intel Xeon).", "r²SCAN relaxation, 126 runs (158 atoms): 135 to 856 s each on 16 vCPUs (AMD EPYC, Intel Xeon).", "HSE06 single point, 4 runs (158 atoms): 378 to 540 s each on 16 vCPUs (AMD EPYC)."]}